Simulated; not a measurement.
{"formula": "Sr2Rh3Ge", "space_group": "R-3m", "property": "optical response and colour of a metal", "method": {"name": "r²SCAN", "program": "dft", "known_error": "In our tests on 21 metals, its reflectance near 633 nm missed the measured one by 4 percentage points in the median, but by 19 to 28 in copper, TiN and AuAl₂, and in an earlier test by 38 in VN."}, "notes": ["The spectrum is that of independent particles, without local fields or spin–orbit coupling. The free electrons' damping isn't calculated, but taken as 0.1 eV. The transitions between bands are smeared by 0.1 eV, and their lifetimes, which would smooth peaks and dips, are left out.", "A reflectance is a flat surface's at normal incidence, and the colour is that of its mirror reflection in daylight. They and ε are means over polarisations. The film is free-standing and has that mean ε, and the sunlight is AM1.5G. The sphere is far smaller than the wavelength, and a value for a range is a mean over photon energy.", "The lowest plasmon is taken as the first energy at which ε₁ rises through zero with an ε₂ under 2, or under 5 if that zero is sharp. The strongest peak of energy loss can lie far higher. Over 8 eV ε₁ often grazes zero, so the plasmon can be many eV wide, and another zero could have counted. Its energy hasn't been tested against measurement."], "structure": {"cell": {"a": 5.68, "c": 12.229}, "sites": [["Sr", "6c", 0, 0, 0.3725], ["Rh", "9d", 0.5, 0, 0.5], ["Ge", "3a", 0, 0, 0]], "relaxed_in": "r²SCAN", "starting_structure": "a calculated one from the Alexandria database"}, "values": {"unscreened_plasma_energy_of_free_electrons_eV": 4.0, "least_unscreened_plasma_energy_over_polarisations_eV": 3.74, "polarisation_of_plasmon_and_onset": "along c", "lowest_plasmon_eV": 11.57, "interband_onset_eV": null, "reflectance_percent": {"450 nm": 51, "550 nm": 59, "633 nm": 58, "650 nm": 58}, "permittivity_at_633_nm": {"ε1": -4.3, "ε2": 20}, "interband_ε2": {"0.5 eV": 38, "0.75 eV": 39, "1 eV": 27, "1.25 eV": 30, "1.5 eV": 31, "2 eV": 19, "3 eV": 8.5, "5 eV": 6.5}, "plasmonic_quality_−ε1/ε2_at_633_nm": 0.22, "colour_CIELAB": {"L*": 81, "a*": -2, "b*": 6, "C*": 6}, "sunlight_absorbed_by_an_opaque_piece_percent": 41, "daylight_through_a_10_nm_film_percent": 26, "width_of_hyperbolic_range_eV": 0.0, "absorption_of_a_small_sphere_in_water_um2_per_um3": {"400 to 700 nm": 21, "700 to 1350 nm": 5.1}, "mean_interband_ε2_from_800_to_2500_nm": 33}, "ground_state": {"method": "r²SCAN", "program": "dft", "energy_above_hull_meV_per_atom": 9, "magnetic_order": "none"}, "notes_on_the_results": {"notes": ["The free electrons' plasma energy is 4.00 eV (3.7 across c and 4.5 along c). The plasmon is given for light polarised along c, where the crystal conducts best. That polarisation's ε₁ first rises through zero at 1.07 eV, but with an ε₂ of 21 that is too damped to count as a plasmon. The lowest zero that is sharp, or has little loss, is the plasmon at 11.57 eV.", "For light polarised along c, the ε₂ of the transitions between bands is already over 1 at 0.3 eV, the lowest energy that is looked at, so no onset is given. A clear window, in which it stays under 1 just above the plasmon, is looked for only where the plasmon lies under 5 eV.", "At 633 nm, depending on the polarisation, it reflects 56% across c and 62% along c, a contrast of 6 points.", "The absorption of a small sphere of it in water has no strong, clear peak between 0.5 and 5 eV, but rises to 70 μm² per μm³ by 5 eV. The sphere's plasmon needs ε₁ near −3.5 and a small ε₂.", "From 6.76 eV to 7.39 eV, ε₁ is negative for one polarisation and positive for another, and that is the widest of several such stretches. But to count as hyperbolic it has to be larger in size than ε₂ in both, and no such range is 0.05 eV wide. Within that stretch it comes nearest at 7.08 eV, where ε is 1.1 + 3.8i across c and −2.7 + 3.6i along c."]}, "run_times": {"this_property": ["r²SCAN single point with independent-particle optics (6 atoms, 676 k-points, 59 empty bands, k·p interpolation between the k-points): 29 min on 4 vCPUs (AMD EPYC)."]}}